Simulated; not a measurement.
{"formula": "Ba5Au2Zn5", "space_group": "C2/m", "property": "orbital make-up of the electronic states", "method": {"name": "r²SCAN, with Löwdin's projections of the states", "program": "our DFT code", "known_error": "In our tests on 61 crystals, our DFT code and VASP agreed within 0.05 eV on a centre and 1 point on a share nine times in ten, but another choice of orbitals often changes a share by 10 to 60% of itself, and typically moves a centre by 0.1 eV, or by 0.3 for an early metal's d and 0.7 for a metal's p."}, "notes": ["Our DFT code projects the states on free atoms' orbitals, made orthogonal by Löwdin's method, and our own script averages over energy, so counts and shares are approximate.", "A shell's centre is the mean energy of the middle 80% of its filled states, over all its element's atoms, and its marks are the means around their 10% and 90% points. Its count includes its share of the bonds, so a formally empty shell has one too.", "In our tests against measurement (in arXiv:1505.05245 and arXiv:2007.11150), r²SCAN put the d states of Zn and Cd 1.6 to 3.2 eV too high.", "Energies are from the Fermi level, and states are counted down to −12 eV, or −17 for Ba 5p and Zn 3d. A shell may have gaps between its marks, so its centre is a mean and needn't be a level. Weight in a distant band can pull a mark far out, and the centre too.", "Densities of states are of both spins, and are converged to about 5%, except beside narrow peaks and in dips. Those at the Fermi level are averaged over about 0.1 eV, so beside a steep edge they take in its tail.", "The rest of the states lies in shells that aren't named, such as most elements' outer s, or in no orbital, as between the atoms. Most metals' empty p shells aren't projected on, so their neighbours' counts and shares take in part of that weight.", "The empty d shell of Ba is projected on for the shares, and not for the counts.", "The d shell of Ba is wide enough to take in part of the neighbours' states, so its weight at the Fermi level can be too high.", "These states are calculated without spin–orbit coupling, which would split Au 5d and Ba 5p."], "structure": {"cell": {"a": 17.867, "b": 4.457, "c": 12.949, "beta": 131.34}, "sites": [["Ba", "2a", 0, 0, 0], ["Ba", "4i", 0.3138, 0, 0.4212], ["Ba", "4i", 0.3848, 0, 0.1936], ["Au", "4i", 0.3833, 0, 0.7385], ["Zn", "2c", 0, 0, 0.5], ["Zn", "4i", 0.0723, 0, 0.3175], ["Zn", "4i", 0.2905, 0, 0.8403]], "relaxed_in": "r²SCAN", "starting_structure": "a calculated one from the Alexandria database"}, "values": {"filled_shells": {"Ba 5p": {"electrons_per_atom": 6.0, "centre_eV": -14.21, "lower_mark_eV": -14.5, "upper_mark_eV": -14.0}, "Au 5d": {"electrons_per_atom": 9.8, "centre_eV": -4.87, "lower_mark_eV": -5.7, "upper_mark_eV": -4.3}, "Zn 3d": {"electrons_per_atom": 10.0, "centre_eV": -7.45, "lower_mark_eV": -7.7, "upper_mark_eV": -7.1}}, "states_at_the_fermi_level_per_eV_per_atom": 0.65, "mean_states_per_eV_per_atom_in_ranges_from_the_fermi_level": {"−1.5 to 0 eV": 0.46, "−0.3 to 0 eV": 0.69, "0 to 0.3 eV": 0.71, "0 to 1.5 eV": 0.9}, "shares_at_the_fermi_level_percent": {"Ba 5d": 59, "Au 5d": 1, "the rest": 39}, "states_at_the_fermi_level_per_eV_per_atom_of_its_element": {"Ba 5d": 0.92, "Au 5d": 0.045, "Zn 3d": 0.004}}, "ground_state": {"method": "r²SCAN", "program": "our DFT code", "energy_above_hull_meV_per_atom": 66, "magnetic_order": "none"}, "notes_on_the_results": {"notes": ["Within 1.5 eV of the Fermi level the density of states, per eV and atom and averaged over about 0.1 eV, is highest (1.20) at +0.70 eV. Within 1.5 eV of the Fermi level it is lowest (0.16) at −1.20 eV."]}, "run_times": {"this_property": ["Our DFT code, r²SCAN single point with density of states, 2 runs (12 atoms, 9×9×9 k-mesh, 16×16×16 k-mesh for the density of states): 4.0 to 5.1 min each on 16 vCPUs (AMD EPYC).", "Of these, the runs added for the analysis of the shells (methods run: r²SCAN) used 82 vCPU-minutes.", "Of these, the runs added for the analysis of the Fermi level (methods run: r²SCAN) used 65 vCPU-minutes.", "A calculation may also rest on runs that weren't added for it."]}}